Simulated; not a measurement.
{"title": "On amorphous HfO₂ with 6.7 F per nm², one Hf atom takes 2 HCOO in exchange for the surface's halide", "sort": "ligand exchange", "process": "A model of a step in thermal atomic layer etching. Materials and reagents are varied systematically, so this pair needn't be a known or workable etch.", "surface": "amorphous HfO₂ with 6.7 F per nm². The reacting atom is one of the top Hf atoms, chosen for its bonds to F. As prepared it has 5 F and 1 O as neighbours, of which 1 F is terminal. But the starting surface here is a rebuilt form that a search found, 0.21 eV below the prepared one in r²SCAN+rVV10, in which the Hf atom has 5 F and 1 O as neighbours. An O and an F beside that atom have traded sites.", "notation": "Each energy is that of its equation's right side less the left, so it's negative where energy is released. What isn't in square brackets is a gas.", "series": [{"series": "On fluorides and fluorinated surfaces, a metal atom takes 2 HCOO in exchange for the surface's halide", "what_changes": "the surface", "here": "amorphous HfO₂ with 6.7 F per nm²"}, {"series": "On surfaces of HfO₂ that end in a halide, a metal atom takes 2 HCOO in exchange for the surface's halide", "what_changes": "the face or the site", "here": "amorphous HfO₂ with 6.7 F per nm²"}, {"series": "On amorphous HfO₂ with 6.7 F per nm², one Hf atom takes 2 of an anionic ligand in exchange for the surface's halide", "what_changes": "the ligand", "here": "HCOO"}, {"series": "On amorphous HfO₂ with 6.7 F per nm², one Hf atom takes one HCOO after another", "what_changes": "their number", "here": 2}], "method": {"slab": "The slab was cut from a glass that the learned potential PET-MAD-S 1.6 quenched from the melt, and that r²SCAN+rVV10 relaxed to zero stress. Its lower part is held, and carries three split water molecules. That potential placed the water, and annealed the slab, and r²SCAN+rVV10 then chose among several forms. The top's F atoms took the places of the hydroxyls from four split water molecules. For this record DFT relaxed all but the 49 held atoms of the slab's 97 (Hf₂₈H₆O₅₅F₈), in a periodic cell of 11.05 by 10.82 Å at 92° (1.19 nm²) that is 32.5 Å high.", "dft": "Plane-wave PAW DFT in our DFT code, with a cutoff of 570 eV (around which the plane waves fade out), the Γ point alone, Gaussian smearing of 0.02 eV and a dipole correction. Each gas is one molecule in a box, at the same cutoff. Structures were converged on r²SCAN+rVV10's own forces, to 0.03 eV/Å unless a doubt says otherwise, by our optimiser, in which a learned potential only chooses the next point. Each energy is then a single point with a search for lower electronic states, magnetic ones included. The values in HSE06-D3(BJ), rev-vdW-DF2, RPBE and ωB97M-V are such single points on r²SCAN+rVV10's structures, and not those methods' own minima or saddles. RPBE has no dispersion term, so can put a state that dispersion binds, as it does a large adsorbed molecule, far too high.", "search": "Each changed surface was searched with the potential PET-MAD-S 1.6, learned from r²SCAN without spin, with D3(BJ) added, in 144 to 528 relaxations from random starts, short hot dynamics, ligands placed anew and hops of anions. Only forms in which every ligand is whole and bonded to the reacting atom, and no other metal atom has moved by over 1.6 Å, were counted. Those counts include a deeper search, from new starts and with more moves of anions, for the surface with 2 HCOO on its Hf atom and 2 F fewer and the surface without its Hf atom and 4 F. The vacancy was also searched without the limit on moves, which gained 0.1 eV at most. More starts were then made from these states' forms and their relatives' (with other ligands, or more or fewer, on this slab or a like one), and most were first relaxed and ranked with a second learned potential. Such a start led DFT to the given form of [the starting surface] and [the surface with 1 HCOO on its Hf atom and 1 F fewer]. This record's counts and times leave out that ranking, and the starts that weren't kept. Molecules' shapes and spins were searched with the learned potential OrbMol-v2. DFT relaxed the lowest one or few of each, and its own lowest is given. A lower form may exist."}, "known_errors": ["This sort missed our check against the temperatures at which chlorosilanes and TiCl₄ begin to etch fluoride powders, which tests only an order. Over 17 cases, the energy of an atom's whole removal from one flat face in r²SCAN+rVV10 put 28 of 38 like pairs (74%) in the measured order, where the mark was 75% and chance gives 50%. Those cases rest on seven slabs, and no other ligand or sort of surface was tested.", "A search with twice the effort and another seed led DFT to a form of one of the changed surfaces over 0.1 eV lower in 11 of 46 repeated cases (by up to 1.33 eV). Those repeats were made without any deeper search. On halides, slabs with 1.5 to 2.1 times the atoms changed 12 cases' energies by 0.076 eV on average (2.1% of their mean size), and by at most 0.22. VASP, on the same structures and where it found the same total moments, changed 26 cases' energies by 0.035 eV on average (1.3% of their mean size), and by at most 0.18. A finer k-mesh changed 24 cases' energies by 0.007 eV on average (0.2% of their mean size), and by at most 0.08.", "With two or more ligands on the atom, one search alone can miss a far lower form. ", "Molecules and crystals passed our check of the changes between like cases, against measured or tabulated enthalpies, which include the vibrations that these energies lack. r²SCAN+rVV10's mean errors, with their shares of the enthalpies' mean size, were 0.17 eV (5%) for 19 sublimations of halides, 0.10 eV (9%) for 13 gaseous dimers and adducts, 0.31 eV (33%) for 9 gas reactions that each exchange two to four F for Cl (half of it from InF₃ alone) and 0.33 eV (35%) for 4 reactions that form gaseous acetylacetonates. In the first two groups its values mostly lie above the enthalpies. On r²SCAN+rVV10's structures the four shares were 4, 8, 50 and 52% in HSE06-D3(BJ); 11, 10, 39 and 46% in rev-vdW-DF2; 43, 42, 41 and 53% in RPBE; 4, 5, 35 and 24% in ωB97M-V.", "Energies are electronic ones, extrapolated to no smearing, with no zero-point, thermal or entropy terms and no spin–orbit coupling. They hold for this slab and coverage, and the slab's size wasn't varied for this case.", "These are differences between minima. No barrier was calculated, nor any decomposition of the ligands, and each gas is the one written molecule, though some would condense or form larger ones."], "doubts": ["This is one patch of 1.2 nm² of one glass, whose sites differ from each other and from other patches'."], "values": [{"quantity": "energy to take up the last ligand from its acid", "definition": "[the surface with 1 HCOO on its Hf atom and 1 F fewer] + HCOOH → [the surface with 2 HCOO on its Hf atom and 2 F fewer] + HF", "eV": {"r²SCAN+rVV10": -0.39, "HSE06-D3(BJ)": -0.47, "rev-vdW-DF2": -0.39, "ωB97M-V": -0.41}}, {"quantity": "energy for the atom to leave with its ligands", "definition": "[the surface with 2 HCOO on its Hf atom and 2 F fewer] → [the surface without its Hf atom and 4 F] + HfF₂(HCOO)₂", "eV": {"r²SCAN+rVV10": 5.42, "HSE06-D3(BJ)": 5.15, "rev-vdW-DF2": 4.44, "RPBE": 2.07, "ωB97M-V": 5.64}, "agreement": "The 4 methods with dispersion agree on the sign, and span 1.20 eV, or 22% of r²SCAN+rVV10's value. RPBE, without dispersion, has the same sign as r²SCAN+rVV10."}, {"quantity": "energy for the atom to leave as its plain halide", "definition": "[the starting surface] → [the surface without its Hf atom and 4 F] + HfF₄", "eV": {"r²SCAN+rVV10": 4.53, "HSE06-D3(BJ)": 4.27, "rev-vdW-DF2": 3.63, "RPBE": 1.97, "ωB97M-V": 4.66}, "agreement": "The 4 methods with dispersion agree on the sign, and span 1.03 eV, or 23% of r²SCAN+rVV10's value. RPBE, without dispersion, has the same sign as r²SCAN+rVV10."}, {"quantity": "energy of the whole removal from this site", "definition": "[the starting surface] + 2 HCOOH → [the surface without its Hf atom and 4 F] + HfF₂(HCOO)₂ + 2 HF", "eV": {"r²SCAN+rVV10": 4.82, "HSE06-D3(BJ)": 4.61, "rev-vdW-DF2": 4.08, "RPBE": 2.76, "ωB97M-V": 4.88}, "agreement": "The 4 methods with dispersion agree on the sign, and span 0.80 eV, or 17% of r²SCAN+rVV10's value. RPBE, without dispersion, has the same sign as r²SCAN+rVV10."}], "notes": ["With 1 HCOO, 1 of the surface's own O has changed site. That state's energy includes this, on which the methods can differ much.", "With 2 HCOO, 1 of the surface's own O has changed site. That state's energy includes this, on which the methods can differ much.", "Around the vacancy, 1 of the surface's own O has changed site. That state's energy includes this, on which the methods can differ much."], "states": {"about": "All of these are r²SCAN+rVV10's, unless a key names another method. An atom's number is its place in the cell, and a bonded neighbour is any atom within about 1.3 times the sum of the covalent radii. A slab's gap and edges are those of the whole thin slab at its k-points, surface states and underside included, so they aren't the material's own. Where a molecule has no bound empty level, its LUMO is a state of its box. The dipole is the whole cell's, and is positive where its positive end is on top. Numbers differ from state to state. Positions are those of the reacting atom, its ligands and their bonded neighbours, or of the atoms around a vacancy, with the vacuum along +z.", "each": [{"state": "the starting surface", "formula": "Hf₂₈H₆O₅₅F₈", "other_starts_relaxed_by_dft_lie_higher_by_eV": [0.21], "bonded_neighbours_Å": {"Hf55": "F97 1.88, F72 2.07, F94 2.12, F96 2.16, F95 2.20, O81 1.94"}, "bonds_that_tie_it_to_the_surface_Å": {"Hf55": [1.94, 2.07, 2.12, 2.16, 2.2]}, "bader_charges_e": {"Hf55": 2.83}, "gap_eV": {"r²SCAN+rVV10": 4.42, "HSE06-D3(BJ)": 5.53}, "band_edges_from_the_vacuum_eV": {"r²SCAN+rVV10": {"highest_filled": -7.47, "lowest_empty": -3.05}, "HSE06-D3(BJ)": {"highest_filled": -8.19, "lowest_empty": -2.66}}, "dipole_e_Å": -0.63, "positions_Å": "Hf55 4.42 5.08 17.03; F72 5.22 3.18 17.17; O81 6.02 6.02 16.47; F94 3.00 6.65 17.15; F95 2.74 3.65 16.98; F96 3.51 5.46 15.11; F97 4.49 5.29 18.90"}, {"state": "the surface with 1 HCOO on its Hf atom and 1 F fewer", "formula": "Hf₂₈CH₇O₅₇F₇", "other_starts_relaxed_by_dft_lie_higher_by_eV": [0.22, 0.22, 0.32, 0.36], "bonded_neighbours_Å": {"Hf55": "O81 2.00, O99 2.16, O51 2.51, F70 2.03, F95 2.13, F96 2.16, F94 2.18, F72 2.23"}, "bonds_that_tie_it_to_the_surface_Å": {"Hf55": [2.0, 2.03, 2.13, 2.16, 2.18, 2.23, 2.51]}, "ligands'_bonds_to_metal_atoms_Å": ["HCOO: O97–Hf71 2.17, O99–Hf55 2.16"], "rise_from_its_starting_place_Å": -0.59, "bader_charges_e": {"Hf55": 2.84, "O97": -1.27, "O99": -1.25, "sum over the ligands": -0.71}, "gap_eV": {"r²SCAN+rVV10": 4.27, "HSE06-D3(BJ)": 5.38}, "dipole_e_Å": -0.05}, {"state": "the surface with 2 HCOO on its Hf atom and 2 F fewer", "formula": "Hf₂₈C₂H₈O₅₉F₆", "other_starts_relaxed_by_dft_lie_higher_by_eV": [0.19, 0.19, 0.2], "bonded_neighbours_Å": {"Hf55": "O80 1.95, O96 2.16, O102 2.16, F70 2.06, F95 2.11, F93 2.16, F94 2.18"}, "bonds_that_tie_it_to_the_surface_Å": {"Hf55": [1.95, 2.06, 2.11, 2.16, 2.18]}, "ligands'_bonds_to_metal_atoms_Å": ["HCOO: O96–Hf55 2.16, O98–Hf78 2.15", "HCOO: O100–Hf71 2.21, O102–Hf55 2.16"], "rise_from_its_starting_place_Å": -0.2, "bader_charges_e": {"Hf55": 2.82, "O96": -1.26, "O98": -1.29, "O100": -1.27, "O102": -1.27, "sum over the ligands": -1.44}, "gap_eV": {"r²SCAN+rVV10": 4.02, "HSE06-D3(BJ)": 5.16}, "band_edges_from_the_vacuum_eV": {"r²SCAN+rVV10": {"highest_filled": -6.16, "lowest_empty": -2.13}, "HSE06-D3(BJ)": {"highest_filled": -6.81, "lowest_empty": -1.65}}, "dipole_e_Å": 0.22, "positions_Å": "Hf55 4.51 5.38 16.83; F70 6.49 4.96 16.44; Hf71 7.42 6.55 15.34; Hf78 1.86 3.32 15.12; O80 3.30 5.18 15.31; F93 3.10 6.99 17.09; F94 4.86 3.25 17.14; F95 5.35 6.95 15.70; O96 3.12 4.69 18.33; C97 2.32 3.72 18.26; O98 2.08 3.03 17.24; H99 1.80 3.45 19.19; O100 7.35 7.32 17.41; C101 6.55 7.19 18.36; O102 5.48 6.51 18.38; H103 6.80 7.73 19.29"}, {"state": "HCOOH", "formula": "CH₂O₂", "bonded_neighbours_Å": {"H1": "O2 0.97"}, "bader_charges_e": {"H1": 0.59, "O4": -1.21}}, {"state": "HF", "formula": "HF", "bonded_neighbours_Å": {"H1": "F2 0.92"}, "bader_charges_e": {"H1": 0.72, "F2": -0.72}}, {"state": "the surface without its Hf atom and 4 F", "formula": "Hf₂₇H₆O₅₅F₄", "other_starts_relaxed_by_dft_lie_higher_by_eV": [0.21, 0.35, 0.42], "bonded_neighbours_Å": {"F92": "Hf82 1.91", "Hf82": "F92 1.91, O81 1.96, O67 1.99, O76 2.11, O54 2.18", "Hf77": "O23 2.00, O51 2.01, O73 2.07, O76 2.15, O53 2.24, O64 2.26", "Hf72": "O23 1.98, O57 1.99, O51 2.07, O65 2.08, F80 2.23, F75 2.34", "Hf70": "F69 1.89, O55 2.01, O78 2.05, O60 2.07, O66 2.11", "Hf24": "O44 2.00, O64 2.01, O25 2.02, O51 2.08, O10 2.11, O79 2.23", "O79": "Hf48 1.99, Hf38 2.20, Hf24 2.23", "Hf38": "O34 1.99, O29 2.05, O10 2.09, O55 2.13, O79 2.20, O83 2.29, O44 2.34"}, "gap_eV": {"r²SCAN+rVV10": 4.35, "HSE06-D3(BJ)": 5.45}, "dipole_e_Å": -0.44, "positions_Å": "Hf24 4.00 3.95 12.77; Hf38 6.21 5.76 11.69; Hf70 7.59 6.55 15.21; Hf72 4.60 1.57 15.97; Hf77 2.01 3.12 15.26; O79 4.14 6.14 12.36; Hf82 1.89 7.03 15.51; F92 3.17 6.84 16.91"}, {"state": "HfF₂(HCOO)₂", "formula": "HfC₂H₂O₄F₂", "other_starts_relaxed_by_dft_lie_higher_by_eV": [0.1], "bonded_neighbours_Å": {"Hf1": "F2 1.89, F3 1.89, O6 2.14, O8 2.14, O10 2.26, O4 2.26, C9 2.54, C5 2.54"}, "bader_charges_e": {"Hf1": 2.78, "F2": -0.69, "F3": -0.69, "O4": -1.24, "O6": -1.24, "O8": -1.24, "O10": -1.24}, "homo_lumo_gap_eV": {"r²SCAN+rVV10": 5.94, "HSE06-D3(BJ)": 7.36}, "positions_Å": "Hf1 8.86 7.52 7.85; F2 9.52 6.79 9.46; F3 8.07 6.04 6.98; O4 7.69 9.00 6.60; C5 7.00 9.24 7.62; O6 7.26 8.62 8.72; H7 6.19 9.97 7.60; O8 10.55 7.68 6.54; C9 10.91 8.80 7.05; O10 10.24 9.31 7.98; H11 11.80 9.31 6.65"}, {"state": "HfF₄", "formula": "HfF₄", "bonded_neighbours_Å": {"Hf1": "F5 1.89, F2 1.89, F4 1.89, F3 1.89"}, "bader_charges_e": {"Hf1": 2.78, "F5": -0.69}}]}, "run_times": ["r²SCAN+rVV10 relaxation in our DFT code, with the learned potential PET-MAD choosing the steps, 21 runs (92 to 103 atoms): 44 to 158 s each on 16 vCPUs (AMD EPYC, AMD EPYC 9755, Intel Xeon).", "r²SCAN+rVV10 single point in our DFT code, with a search for lower electronic states, 21 runs (92 to 103 atoms): 86 to 415 s each on 16 vCPUs (AMD EPYC, AMD EPYC 9755, Intel Xeon).", "search for low forms with the learned potential PET-MAD and D3(BJ), 6 runs (92 to 103 atoms): 970 to 3,118 s each on 16 vCPUs (AMD EPYC, Intel Xeon).", "search for low forms with the learned potential PET-MAD and D3(BJ), 2 runs (92 to 97 atoms): 1,340 to 1,864 s each on 32 vCPUs (AMD EPYC, Intel Xeon).", "rev-vdW-DF2 single point in our DFT code, with a search for lower electronic states, 5 runs (92 to 103 atoms): 72 to 135 s each on 16 vCPUs (AMD EPYC, AMD EPYC 9755, Intel Xeon, Intel Xeon 6975P-C).", "RPBE single point in our DFT code, with a search for lower electronic states, 5 runs (92 to 103 atoms): 41 to 128 s each on 16 vCPUs (AMD EPYC, AMD EPYC 9755, Intel Xeon 6975P-C).", "HSE06-D3(BJ) single point in our DFT code, with a search for lower electronic states, 2 runs (97 to 100 atoms): 20 to 21 s each on one H100.", "ωB97M-V single point in our DFT code, with a search for lower electronic states, 2 runs (97 to 100 atoms): 52 to 63 s each on one H100.", "HSE06-D3(BJ) single point in our DFT code, with a search for lower electronic states, 2 runs (92 to 103 atoms): 822 to 1,080 s each on 16 vCPUs (AMD EPYC 9755, Intel Xeon).", "ωB97M-V single point in our DFT code, with a search for lower electronic states, 2 runs (92 to 103 atoms): 2,002 to 2,588 s each on 16 vCPUs (AMD EPYC).", "search for a molecule's low forms with the learned potential OrbMol-v2, 4 runs (2 to 11 atoms): 11 to 26 s each on 8 vCPUs (AMD EPYC, Intel Xeon).", "r²SCAN+rVV10 relaxation of a molecule in our DFT code, with the learned potential OrbMol-v2 choosing the steps, 5 runs (2 to 11 atoms): 12 to 51 s each on 16 vCPUs (AMD EPYC, Intel Xeon).", "r²SCAN+rVV10 single point of a molecule in our DFT code, with a search for lower electronic states, 5 runs (2 to 11 atoms): 32 to 125 s each on 8 vCPUs (AMD EPYC).", "rev-vdW-DF2 single point of a molecule in our DFT code, with a search for lower electronic states, 4 runs (2 to 11 atoms): 18 to 75 s each on 8 vCPUs (AMD EPYC).", "RPBE single point of a molecule in our DFT code, with a search for lower electronic states, 4 runs (2 to 11 atoms): 9 to 46 s each on 8 vCPUs (AMD EPYC).", "HSE06-D3(BJ) single point of a molecule in our DFT code, with a search for lower electronic states, 2 runs (2 to 5 atoms): 19 to 28 s each on 8 vCPUs (AMD EPYC).", "ωB97M-V single point of a molecule in our DFT code, with a search for lower electronic states, 2 runs (2 to 5 atoms): 66 to 72 s each on 8 vCPUs (AMD EPYC).", "HSE06-D3(BJ) single point in our DFT code, with a search for lower electronic states (92 atoms): 20 s on one H200.", "ωB97M-V single point in our DFT code, with a search for lower electronic states (92 atoms): 46 s on one H200.", "HSE06-D3(BJ) single point of a molecule in our DFT code, with a search for lower electronic states, 2 runs (5 to 11 atoms): 11 to 15 s each on one H200.", "ωB97M-V single point of a molecule in our DFT code, with a search for lower electronic states (11 atoms): 26 s on one H200.", "ωB97M-V single point of a molecule in our DFT code, with a search for lower electronic states (5 atoms): 17 s on one H100."]}